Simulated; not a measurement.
{"material": "amorphous SiO₂/largely crystalline HfO₂ with an oxide layer of Ce, at 3.6×10¹⁴ cations/cm²", "family": "thinner and thicker dipole layers between amorphous silica and largely crystalline hafnia", "design": {"dopant": "Ce", "codopant": null, "share": 50, "cations": 4}, "added_cations_1e14_per_cm2": {"Ce": 3.63}, "method": "Learned potentials made this structure. NEP89 quenched the two films, and PET-MAD relaxed them, and then, with every mass set to 25 u, melted the middle of the stack at 5000 K, held it at 3200 K for 4.5 ps, cooled it to 1400 K in 9 ps and then to 100 K, and relaxed it. r²SCAN at 500 eV (PAW, Γ point, dipole correction) then relaxed it for up to 12 steps, towards 0.12 eV/Å. Atoms tagged 0 stayed where the potentials put them, and those tagged 2 moved as one body. The undoped stacks' and crystalline oxides' values were calculated beforehand in the DFT code, with the same PAW files. A threshold shift is the vacuum step of a blank, which is the same stack with a layer of HfO₂, less this stack's. The blank's layer has as many cations as this one. What HSE06 adds to the blank is taken from a blank with eight. No cell was tested for whether bonds still join the silica to the hafnia.", "check_against_measurements": "At this dose the method failed its check. With La, Al and Y, mean shifts from the blank were 0.165 V off, where predicting no shift gives 0.166, though the three came out in the measured order. From the stack with no layer, which wasn't the check's zero, they were 0.05 V off. The measured values were interpolated or scaled from other doses, and the other elements and quantities are unchecked at this one. No measured shift was compared for Ce.", "limits": "There is no silicon channel, gate metal or fixed charge, and the layer was put at the interface by hand. The potentials have no explicit long-range electrostatics. PET-MAD's energies favour large dipoles more than r²SCAN's do, so it probably exaggerates differences between layers. The slab's free faces can set its gap. The melt's height is fixed by an assumed volume for each oxide, which the added thickness mostly repeats.", "note": "This is one small glass. Its step scatters from glass to glass by 0.6 to 1.2 V, depending on the layer, so only the mean of many is a prediction. A state's shares are as the DFT code divides it among the atoms, and another division would give other shares.", "zero_of_the_shifts": "The blank only adds HfO₂ to HfO₂, which should shift nothing, yet its vacuum step lies 0.21 ± 0.05 V from that of the stack with no layer, for an unknown cause. So the zero of these shifts is unsure by about that much, and those from the blank were mostly more negative than the measured ones.", "threshold_shift_of_all_cells_V": {"mean": -0.343, "standard_error": 0.061, "cells": 125, "mean_from_the_stack_with_no_layer": -0.133}, "r2SCAN": {"vacuum_step_hafnia_less_silica_eV": -0.875, "slab_gap_eV": 0.961, "highest_filled_state_shares": {"Si": 0.0, "O": 0.95, "Hf": 0.04, "Ce": 0.0}, "lowest_empty_state_shares": {"Si": 0.0, "O": 0.02, "Hf": 0.0, "Ce": 0.98}, "threshold_shift_V": -0.192, "largest_force_left_eV_per_angstrom": 0.118, "dopants": {"Ce": {"effective_coordination_number": 4.78, "oxygen_bond_angstrom": 2.206, "share_of_its_oxygens_on_Si": 0.6, "share_of_its_oxygens_on_Hf": 0.6}}, "Si_O_Si_bridges": 41, "oxygens_on_one_Si": 15, "O_O_bonds": 0}, "structure_from_the_learned_potentials": {"cell_angstrom": [10.5, 10.5, 28.0], "elements": "Si Si Si O O Si O Si O O O O O Si O Si O Si O O O Si O O Si O O O O O Si Si Si O Si Si O Si O O O O Si O Si O O O O O Si Si O O O Si Si O O O Si O O Si O O O O O O O O Hf O O O Hf O O O O O O O O O O O Hf Hf O O O O Hf O Hf Hf Hf Hf Hf O O O O Hf O Hf O Hf Hf O O O O Hf O O Hf O Hf Hf Hf O O Hf Hf O Hf Hf O O O O Hf O O O O O O O O O O Ce Ce O O O Ce Ce O O O O", "tags": "100000100111101010100010000011111100110000011010001111111110111101101000122212212212222111111221112121211212122211211122211221112212212111221221111111111111", "positions_angstrom": [[3.727, 6.414, 14.061], [4.351, 6.326, 8.861], [2.448, 8.462, 8.012], [2.838, 4.144, 6.172], [7.627, 9.33, 5.314], [5.653, 1.527, 7.761], [5.166, 0.721, 9.043], [7.677, 0.293, 6.009], [6.146, 0.677, 6.442], [0.414, 4.454, 12.89], [3.577, 5.242, 15.266], [4.229, 6.135, 10.488], [7.088, 7.36, 15.153], [7.079, 5.138, 6.114], [9.04, 10.286, 12.046], [1.261, 4.443, 6.422], [2.136, 4.639, 10.366], [0.442, 7.311, 6.363], [4.499, 9.136, 10.668], [1.574, 8.473, 6.629], [0.241, 3.421, 5.621], [9.214, 2.897, 5.937], [7.014, 4.768, 14.188], [8.537, 1.519, 5.278], [8.112, 7.9, 5.944], [5.745, 7.101, 8.703], [7.882, 7.853, 7.565], [10.353, 6.924, 7.814], [10.205, 3.664, 10.442], [0.785, 9.656, 12.963], [0.04, 7.58, 9.3], [8.757, 10.043, 10.471], [6.856, 6.354, 13.884], [0.139, 6.203, 10.168], [7.291, 6.694, 8.554], [4.309, 4.074, 6.85], [7.235, 9.568, 10.339], [7.691, 3.29, 14.047], [3.362, 9.729, 8.36], [4.557, 2.524, 7.163], [8.149, 4.062, 5.553], [8.451, 0.153, 7.426], [8.473, 1.536, 8.295], [9.671, 8.738, 10.021], [3.996, 10.373, 9.752], [7.405, 5.312, 7.706], [1.486, 8.304, 9.301], [3.285, 7.091, 7.926], [7.002, 2.208, 8.365], [9.685, 7.836, 5.51], [5.735, 0.77, 13.561], [10.09, 3.327, 12.059], [7.769, 6.733, 10.055], [3.191, 5.378, 12.766], [0.192, 1.826, 12.325], [10.225, 0.405, 13.005], [3.667, 2.008, 11.779], [9.041, 0.96, 9.71], [2.773, 2.39, 13.08], [4.376, 4.826, 8.285], [3.453, 4.877, 11.251], [5.286, 6.575, 13.332], [4.21, 3.452, 11.189], [0.697, 4.7, 9.663], [0.984, 4.418, 8.042], [3.104, 0.988, 10.597], [4.989, 1.199, 12.23], [9.368, 2.627, 7.535], [7.723, 6.955, 12.66], [7.318, 6.586, 5.38], [1.026, 5.926, 5.784], [5.529, 4.662, 5.925], [0.974, 9.958, 18.562], [3.924, 6.311, 20.9], [6.412, 1.064, 22.659], [3.924, 9.81, 20.901], [6.4, 2.749, 18.579], [6.454, 6.311, 20.702], [1.207, 6.307, 20.723], [5.261, 4.599, 19.096], [6.411, 4.562, 22.656], [3.612, 1.057, 22.719], [7.548, 1.19, 17.868], [8.851, 8.058, 22.722], [1.166, 4.557, 22.679], [6.411, 8.067, 22.652], [9.181, 2.804, 20.907], [9.706, 0.749, 14.492], [6.46, 9.697, 18.587], [5.874, 9.024, 15.258], [5.246, 1.001, 19.049], [5.596, 6.123, 17.06], [5.478, 8.015, 19.147], [6.453, 9.818, 20.698], [2.463, 6.308, 22.302], [9.745, 7.841, 14.556], [1.193, 6.236, 18.559], [9.294, 4.297, 16.956], [10.299, 1.056, 21.202], [8.949, 0.933, 16.347], [7.704, 9.809, 22.287], [2.423, 1.061, 18.625], [1.208, 9.809, 20.721], [8.543, 6.18, 17.072], [4.155, 7.82, 15.073], [2.463, 2.806, 22.302], [2.254, 9.649, 16.908], [10.296, 4.555, 21.205], [7.828, 8.229, 18.247], [7.704, 6.308, 22.289], [2.463, 9.808, 22.303], [9.18, 9.806, 20.905], [0.373, 8.067, 19.168], [0.519, 7.242, 16.819], [6.456, 2.807, 20.699], [1.258, 2.728, 18.444], [2.446, 4.459, 18.52], [5.056, 2.987, 17.076], [7.704, 2.805, 22.288], [3.611, 8.058, 22.718], [5.042, 4.56, 21.183], [4.107, 4.855, 17.33], [6.828, 6.316, 18.501], [1.208, 2.802, 20.72], [3.927, 2.809, 20.903], [8.982, 8.071, 16.48], [2.314, 7.861, 16.102], [6.302, 9.737, 13.367], [5.041, 8.062, 21.181], [5.044, 1.06, 21.182], [4.832, 0.477, 14.897], [1.167, 8.059, 22.679], [8.85, 4.555, 22.72], [10.438, 4.595, 18.812], [10.297, 8.058, 21.204], [7.695, 9.735, 15.985], [10.489, 1.069, 19.178], [2.936, 6.756, 17.625], [1.168, 1.06, 22.679], [8.854, 1.054, 22.721], [2.104, 7.101, 14.115], [9.181, 6.308, 20.91], [3.61, 4.56, 22.717], [5.174, 9.652, 17.059], [6.74, 1.985, 13.939], [0.163, 7.598, 12.898], [3.839, 1.02, 16.96], [10.201, 2.412, 17.152], [7.719, 4.224, 18.33], [8.583, 3.313, 12.688], [6.254, 7.975, 11.253], [1.789, 3.772, 14.508], [2.389, 2.637, 16.505], [8.394, 3.061, 15.512], [0.453, 4.671, 15.817], [9.999, 9.864, 17.119]]}, "structure_after_r2SCAN": {"cell_angstrom": [10.5, 10.5, 28.0], "elements": "Si Si Si O O Si O Si O O O O O Si O Si O Si O O O Si O O Si O O O O O Si Si Si O Si Si O Si O O O O Si O Si O O O O O Si Si O O O Si Si O O O Si O O Si O O O O O O O O Hf O O O Hf O O O O O O O O O O O Hf Hf O O O O Hf O Hf Hf Hf Hf Hf O O O O Hf O Hf O Hf Hf O O O O Hf O O Hf O Hf Hf Hf O O Hf Hf O Hf Hf O O O O Hf O O O O O O O O O O Ce Ce O O O Ce Ce O O O O", "tags": "100000100111101010100010000011111100110000011010001111111110111101101000122212212212222111111221112121211212122211211122211221112212212111221221111111111111", "positions_angstrom": [[3.94, 6.191, 13.933], [4.351, 6.326, 8.861], [2.448, 8.462, 8.012], [2.838, 4.144, 6.172], [7.627, 9.33, 5.314], [5.653, 1.527, 7.761], [5.196, 0.69, 9.033], [7.677, 0.293, 6.009], [6.146, 0.677, 6.442], [0.543, 4.217, 12.873], [3.783, 5.036, 15.142], [4.239, 6.074, 10.475], [7.267, 7.089, 15.016], [7.079, 5.138, 6.114], [9.086, 10.242, 12.003], [1.261, 4.443, 6.422], [2.17, 4.562, 10.349], [0.442, 7.311, 6.363], [4.564, 9.032, 10.614], [1.574, 8.473, 6.629], [0.241, 3.421, 5.621], [9.214, 2.897, 5.937], [7.174, 4.517, 14.038], [8.537, 1.519, 5.278], [8.112, 7.9, 5.944], [5.745, 7.101, 8.703], [7.882, 7.853, 7.565], [10.353, 6.924, 7.814], [10.265, 3.591, 10.388], [0.899, 9.44, 12.686], [0.057, 7.55, 9.292], [8.782, 10.019, 10.432], [7.039, 6.104, 13.737], [0.198, 6.168, 10.166], [7.291, 6.694, 8.554], [4.309, 4.074, 6.85], [7.269, 9.531, 10.282], [7.875, 3.053, 13.932], [3.362, 9.729, 8.36], [4.557, 2.524, 7.163], [8.149, 4.062, 5.553], [8.451, 0.153, 7.426], [8.473, 1.536, 8.295], [9.694, 8.71, 9.994], [4.063, 10.291, 9.736], [7.405, 5.312, 7.706], [1.504, 8.27, 9.31], [3.285, 7.091, 7.926], [7.002, 2.208, 8.365], [9.685, 7.836, 5.51], [5.914, 0.571, 13.409], [10.243, 3.131, 11.968], [7.842, 6.706, 10.02], [3.321, 5.146, 12.703], [0.39, 1.638, 12.121], [10.401, 0.241, 12.832], [3.817, 1.881, 11.71], [9.062, 0.95, 9.695], [2.967, 2.21, 13.042], [4.376, 4.826, 8.285], [3.538, 4.739, 11.16], [5.472, 6.3, 13.164], [4.284, 3.315, 11.04], [0.736, 4.655, 9.647], [0.984, 4.418, 8.042], [3.156, 0.858, 10.609], [5.187, 1.114, 12.104], [9.368, 2.627, 7.535], [7.902, 6.754, 12.547], [7.318, 6.586, 5.38], [1.026, 5.926, 5.784], [5.529, 4.662, 5.925], [1.243, 9.684, 18.386], [4.218, 6.021, 20.702], [6.705, 0.774, 22.461], [4.218, 9.52, 20.704], [6.658, 2.48, 18.394], [6.747, 6.021, 20.504], [1.5, 6.017, 20.525], [5.52, 4.308, 18.906], [6.704, 4.272, 22.459], [3.905, 0.767, 22.522], [7.799, 0.929, 17.666], [9.144, 7.768, 22.525], [1.459, 4.267, 22.482], [6.705, 7.777, 22.454], [9.474, 2.514, 20.71], [10.048, 0.568, 14.359], [6.721, 9.435, 18.409], [6.141, 8.803, 15.095], [5.511, 0.733, 18.846], [5.859, 5.822, 16.884], [5.755, 7.736, 18.938], [6.746, 9.528, 20.5], [2.756, 6.018, 22.105], [9.924, 7.648, 14.359], [1.423, 5.95, 18.35], [9.53, 4.03, 16.85], [10.592, 0.766, 21.005], [9.228, 0.673, 16.193], [7.997, 9.519, 22.089], [2.694, 0.802, 18.456], [1.501, 9.519, 20.524], [8.838, 5.93, 16.925], [4.408, 7.59, 14.897], [2.756, 2.516, 22.104], [2.524, 9.426, 16.734], [10.589, 4.265, 21.007], [8.085, 7.988, 18.037], [7.997, 6.018, 22.092], [2.756, 9.518, 22.105], [9.474, 9.516, 20.708], [0.615, 7.78, 18.963], [0.788, 7.076, 16.602], [6.749, 2.517, 20.502], [1.524, 2.472, 18.279], [2.703, 4.199, 18.379], [5.323, 2.722, 16.878], [7.997, 2.515, 22.091], [3.904, 7.768, 22.521], [5.336, 4.27, 20.986], [4.359, 4.57, 17.186], [7.088, 6.067, 18.316], [1.502, 2.512, 20.523], [4.22, 2.519, 20.706], [9.273, 7.823, 16.326], [2.606, 7.633, 15.982], [6.466, 9.531, 13.165], [5.335, 7.772, 20.983], [5.337, 0.77, 20.985], [5.016, 0.221, 14.726], [1.46, 7.769, 22.482], [9.143, 4.265, 22.523], [10.691, 4.296, 18.68], [10.59, 7.768, 21.007], [7.969, 9.493, 15.758], [10.752, 0.785, 18.972], [3.181, 6.493, 17.482], [1.461, 0.77, 22.482], [9.147, 0.764, 22.524], [2.318, 6.934, 13.97], [9.474, 6.018, 20.713], [3.903, 4.27, 22.52], [5.438, 9.397, 16.877], [6.949, 1.727, 13.873], [0.428, 7.366, 12.761], [4.094, 0.77, 16.802], [10.476, 2.157, 16.96], [7.98, 3.961, 18.184], [8.732, 3.054, 12.559], [6.367, 7.913, 11.254], [1.995, 3.582, 14.464], [2.661, 2.43, 16.373], [8.652, 2.865, 15.353], [0.781, 4.531, 15.884], [10.256, 9.61, 16.95]]}, "run_times": ["melt and quench of 2 cells with the learned potential PET-MAD, 64 runs (156 atoms): 2,606 to 5,207 s each on 4 vCPUs (AMD EPYC, Intel Xeon).", "r²SCAN relaxation, 128 runs (156 atoms): 310 to 4,120 s each on 16 vCPUs (AMD EPYC, Intel Xeon).", "HSE06 single point, 4 runs (156 atoms): 414 to 1,351 s each on 16 vCPUs (AMD EPYC)."]}